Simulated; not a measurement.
{"formula": "La5Ga2Te", "space_group": "I4/mcm", "property": "relaxed structure and formation energy", "method": {"name": "r²SCAN", "program": "dft", "known_error": "On alloys and other crystals with few anions or none in our tests, it missed measured formation enthalpies by 0.05 eV per atom and volumes by 1.5% on average. Its competing phases and elements may have used any of our builds. Put on one zero, their energies agreed within 0.13 meV per atom in nine of ten, but about one magnetic run in fifty ended in another state."}, "notes": ["DFT took every step of the relaxation. No distortion of lower symmetry was looked for, except any that an order of spins or orbitals brings, so the crystal may be unstable against one.", "The values with spin–orbit coupling rest on a further run, with no atom moved and the spins started along c. All the others leave it out.", "The hull is built from a list of measured and predicted phases of these elements, in the same method. Most of those were relaxed by a learned potential and then loosely by DFT, which in a few left the potential's cell as it was.", "The states at the Fermi level are averaged over about 0.1 eV.", "A label such as La1 counts that element's sites, in the structure's order.", "The formation energy is relative to double hcp La, α-Ga and trigonal Te."], "caution": "Some of these results are doubtful; see the notes after them.", "structure": {"cell": {"a": 8.637, "c": 13.355}, "sites": [["La", "4c", 0, 0, 0], ["La", "16l", 0.151, 0.651, 0.1419], ["Ga", "8h", 0.349, 0.849, 0], ["Te", "4a", 0, 0, 0.25]], "relaxed_in": "r²SCAN", "before_relaxation": {"source": "a calculated one from the Alexandria database", "space_group": "I4/mcm", "cell": {"a": 8.585, "c": 13.327}, "sites": [["La", "4c", 0, 0, 0], ["La", "16l", 0.1561, 0.6561, 0.1445], ["Ga", "8h", 0.3563, 0.8563, 0], ["Te", "4a", 0, 0, 0.25]]}}, "values": {"formation_energy_eV_per_atom": -0.805, "energy_above_hull_meV_per_atom": 36, "cohesive_energy_eV_per_atom": 4.26, "band_gap_eV": 0.0, "states_at_fermi_level_per_eV_per_atom": 0.89, "unenhanced_sommerfeld_coefficient_mJ_per_K2_per_mol_of_atoms": 2.1, "density_g_per_cm3": 6.41, "volume_Å3_per_atom": 31.13, "magnetic_order": "ferromagnetic", "kind_of_order_is_decided_in_this_method": true, "net_moment_μB_per_formula_unit": 1.27, "formation_energy_with_spin_orbit_eV_per_atom": -0.804, "band_gap_with_spin_orbit_eV": 0.0, "states_at_fermi_level_with_spin_orbit_per_eV_per_atom": 0.9, "dimensions_of_bonding": 3, "is_polar": false, "nearest_neighbours_Å": {"La–Ga": 3.07, "La–Te": 3.34}, "neighbours": {"La1": "4 Ga at 3.28 Å, 2 Te at 3.34 Å and 8 La at 3.79 Å", "La2": "3 Ga (1 at 3.07 and 2 at 3.22 Å), 2 Te at 3.59 Å and 7 La at 3.69 to 3.89 Å", "Ga": "8 La (2 at 3.07, 4 at 3.22 and 2 at 3.28 Å)", "Te": "10 La (2 at 3.34 and 8 at 3.59 Å)"}, "shortest_distances_of_other_pairs_Å": {"Ga–Ga": 3.69}, "lowest_mixture_of_other_formulas": [{"formula": "La5Ga3", "space_group": "P4/ncc", "share_of_atoms": 0.4, "formation_energy_eV_per_atom": -0.557, "structure_is_from": "the Materials Project"}, {"formula": "La3Ga", "space_group": "P2_1/c", "share_of_atoms": 0.3, "formation_energy_eV_per_atom": -0.38, "structure_is_from": "our own calculations"}, {"formula": "La6GaTe5", "space_group": "C2/m", "share_of_atoms": 0.3, "formation_energy_eV_per_atom": -1.681, "structure_is_from": "Alexandria"}], "energy_above_that_mixture_meV_per_atom": 36}, "notes_on_the_results": {"notes": ["Started from a learned potential's guess instead, DFT relaxes the crystal into another form, which isn't clearly lower.", "Another structure of this formula, one from Alexandria in space group I4/mcm too, lies 5 meV per atom above the crystal, which counts as a tie, and has nearly the same volume.", "DFT often gives a metal weak moments that the real one lacks, so this one's may not be real."]}, "run_times": {"relaxation_and_ground_state": ["The learned potential PET-MAD, first guess at the structure, which DFT may not use (16 atoms): 12 s on 4 vCPUs (Intel Xeon).", "r²SCAN single point, 10 runs (16 atoms): from 15 s (75 k-points, light settings) to 2.2 min (75 k-points, spin-polarised, light settings) on 4 vCPUs, summing to 8.0 min.", "r²SCAN single point, 16 runs: from 14 s (16 atoms, 200 k-points) to 5.0 min (64 atoms, 32 k-points, spin-polarised, light settings) on 16 vCPUs, summing to 14 min.", "r²SCAN relaxation, 4 runs (spin-polarised): from 25 s (16 atoms, 32 k-points, 5 steps) to 50 s (32 atoms, 75 k-points, 4 steps) on 16 vCPUs (AMD EPYC), summing to 2.5 min.", "r²SCAN single point with band energies (16 atoms, 200 k-points, bands at 61 k-points, spin-polarised): 47 s on 16 vCPUs (AMD EPYC).", "r²SCAN single point with density of states (16 atoms, 75 k-points, 600-point k-mesh for the density of states, spin-polarised): 43 s on 16 vCPUs (Intel Xeon).", "r²SCAN+SOC single point with density of states (16 atoms, 75 k-points, 600-point k-mesh for the density of states): 1.9 min on 16 vCPUs (AMD EPYC).", "Together these used 5.8 vCPU-hours."]}}